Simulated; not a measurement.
{"formula": "Ba2La2Ge4O13", "space_group": "C2/c", "property": "band gap under pressure", "method": {"name": "r²SCAN, from cells of slightly less and more volume with the shape and atoms relaxed, at 0 K", "program": "dft", "known_error": "In our tests of r²SCAN on nine mostly stiff crystals without moments, the gap's dE/d ln V was on average 1.0 eV from the measured one and its dE/dP 7 meV per GPa, though a soft crystal's error per GPa can be many times that."}, "notes": ["The remaining notes are on the crystal's structure and ground state.", "The gap in r²SCAN is typically 20 to 30% too narrow, by our tests."], "values": {"gap_slope_with_pressure_meV_per_GPa": 53.1, "gap_slope_with_log_volume_eV": -3.8, "least_direct_gap_slope_with_log_volume_eV": -3.95, "hydrostatic_bulk_modulus_GPa": 71.5}, "structure": {"cell": {"a": 13.435, "b": 5.482, "c": 18.108, "beta": 105.72}, "sites": [["Ba", "8f", 0.1564, 0.007, 0.3327], ["La", "8f", 0.1189, 0.0124, 0.0882], ["Ge", "8f", 0.0664, 0.4542, 0.6867], ["Ge", "8f", 0.1188, 0.4657, 0.4584], ["O", "4e", 0, 0.6786, 0.25], ["O", "8f", 0.0142, 0.343, 0.9036], ["O", "8f", 0.0706, 0.1681, 0.4621], ["O", "8f", 0.0753, 0.2341, 0.1938], ["O", "8f", 0.166, 0.4097, 0.049], ["O", "8f", 0.1753, 0.2736, 0.7], ["O", "8f", 0.2009, 0.4573, 0.3984]], "relaxed_in": "r²SCAN", "starting_structure": "a guess, made by putting other elements into another crystal's structure, and relaxing or resizing it with learned potentials"}, "ground_state": {"method": "r²SCAN", "program": "dft", "energy_above_hull_meV_per_atom": 0, "band_gap_eV": 4.52, "magnetic_order": "none"}, "notes_on_the_results": {"notes": ["With 2% less and more volume (steps of 0.02 in ln V), and the shape and atoms relaxed, the pressure changes by +1.50 and −1.36 GPa, which is a bulk modulus of 71.5 GPa. Each 1% of volume changes a by 0.29%, b by 0.35% and c by 0.31%, and the angles too.", "The r²SCAN gap changes by +72 meV when squeezed and by −79 meV when stretched, so dE/d ln V is −3.80 eV and dE/dP is 53.1 meV per GPa.", "The least direct gap changes by +78 meV when squeezed and by −80 meV when stretched, so its dE/d ln V is −3.95 eV and its dE/dP is 55.2 meV per GPa."]}, "run_times": {"this_property": ["r²SCAN relaxation in a fixed cell, 7 runs (42 atoms, 80 k-points): from 29 s (3 steps) to 86 s (5 steps) on 16 vCPUs, summing to 6.1 min.", "r²SCAN single point with band energies, 3 runs (42 atoms, 15 k-points): from 11 s (bands at 26 k-points) to 16 s (bands at 32 k-points) on 16 vCPUs (AMD EPYC), summing to 42 s.", "Together these used 1.8 vCPU-hours."]}}